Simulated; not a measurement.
{"formula": "YTa3N6", "space_group": "P2_1/m", "property": "Seebeck coefficient against doping and temperature", "of": {"carriers": "holes"}, "method": {"name": "Boltzmann equation at a constant relaxation time, on HSE06's bands with spin–orbit coupling, as our own script fitted them to its levels and r²SCAN's", "program": "The DFT code and BoltzTraP2 26.3.1", "known_error": "In our tests on 16 doped crystals with gaps under 1 eV in r²SCAN, it missed 66 measured coefficients by 20 μV/K in the median, and nine in ten by under 70. Our checks add no k-points between the lines that a note describes, so a value can occasionally be off by several times what they show, above all where many bands cross near an edge, as in a supercell."}, "notes": ["Each mass is that of one parabolic band with as many holes and the same conductivity or Seebeck coefficient.", "The values without an axis are for grains of all orientations side by side. In so low a symmetry the axes are the conductivity's principal ones, which are found anew at each doping and temperature.", "While one sign of carrier conducts, the coefficient depends on how the relaxation time changes with energy, and not on its length. The second set of values has scattering in proportion to the density of states, which in doped crystals missed measurements by more, nearly always falling short, and sometimes had the wrong sign.", "Doping only moves the Fermi level in the static crystal's bands, which is crude at 10²¹ per cm³. Phonon drag and polarons are left out, and whether the crystal can be so doped or so heated isn't calculated."], "structure": {"cell": {"a": 8.531, "b": 3.151, "c": 8.862, "beta": 107.64}, "sites": [["Y", "2e", 0.0761, 0.25, 0.1959], ["Ta", "2e", 0.1641, 0.25, 0.5853], ["Ta", "2e", 0.4849, 0.25, 0.3273], ["Ta", "2e", 0.6807, 0.25, 0.0098], ["N", "2e", 0.1389, 0.25, 0.9496], ["N", "2e", 0.3866, 0.25, 0.5332], ["N", "2e", 0.4719, 0.25, 0.0956], ["N", "2e", 0.6928, 0.25, 0.767], ["N", "2e", 0.7542, 0.25, 0.2732], ["N", "2e", 0.9259, 0.25, 0.5918]], "relaxed_in": "r²SCAN", "starting_structure": "a calculated one from the Alexandria database"}, "values": {"net_doping_per_cm3": [1e+18, 1e+19, 1e+20, 1e+21], "seebeck_coefficient_microvolt_per_K": {"300 K": [452, 264, 128, 48], "600 K": [596, 400, 222, 92], "900 K": [673, 479, 289, 131]}, "seebeck_coefficient_with_scattering_by_density_of_states_microvolt_per_K": {"300 K": [362, 174, 49, -7], "600 K": [483, 288, 115, 12], "900 K": [557, 365, 178, 41]}, "seebeck_coefficient_by_axis_microvolt_per_K": {"best conducting": {"300 K": [431, 243, 128, 47], "600 K": [598, 402, 222, 96], "900 K": [676, 483, 292, 139]}, "second": {"300 K": [459, 271, 112, 46], "600 K": [574, 379, 206, 92], "900 K": [658, 464, 276, 131]}, "third": {"300 K": [495, 306, 153, 52], "600 K": [630, 433, 246, 86], "900 K": [689, 494, 299, 117]}}, "conductivity_over_relaxation_time_1e18_per_ohm_m_s": {"300 K": [0.045, 0.43, 3.6, 22], "600 K": [0.033, 0.32, 3.0, 20], "900 K": [0.025, 0.25, 2.3, 17]}, "conductivity_over_relaxation_time_by_axis_1e18_per_ohm_m_s": {"best conducting": {"300 K": [0.061, 0.57, 4.4, 26], "600 K": [0.039, 0.39, 3.6, 24], "900 K": [0.03, 0.3, 2.9, 22]}, "second": {"300 K": [0.052, 0.51, 4.1, 21], "600 K": [0.037, 0.37, 3.2, 19], "900 K": [0.026, 0.26, 2.4, 17]}, "third": {"300 K": [0.021, 0.22, 2.3, 20], "600 K": [0.022, 0.22, 2.2, 17], "900 K": [0.018, 0.18, 1.8, 14]}}, "undoped_seebeck_coefficient_microvolt_per_K": {"600 K": -176, "900 K": -185}, "undoped_seebeck_coefficient_with_scattering_by_density_of_states_microvolt_per_K": {"600 K": -278, "900 K": -374}, "undoped_seebeck_coefficient_by_axis_microvolt_per_K": {"best conducting": {"600 K": -354, "900 K": -314}, "second": {"600 K": -242, "900 K": -241}, "third": {"600 K": 546, "900 K": 364}}, "undoped_conductivity_over_relaxation_time_1e18_per_ohm_m_s": {"600 K": 1.8e-05, "900 K": 0.0022}, "undoped_conductivity_over_relaxation_time_by_axis_1e18_per_ohm_m_s": {"best conducting": {"600 K": 2.6e-05, "900 K": 0.0032}, "second": {"600 K": 2e-05, "900 K": 0.0023}, "third": {"600 K": 8.3e-06, "900 K": 0.00099}}, "undoped_carriers_of_each_sign_per_cm3": {"600 K": 230000000000000.0, "900 K": 3.3e+16}, "fermi_level_below_the_valence_band_top_eV": {"300 K": [-0.07, 0.0, 0.09, 0.25], "600 K": [-0.21, -0.09, 0.04, 0.23], "900 K": [-0.4, -0.22, -0.03, 0.2]}, "conductivity_mass_in_electron_masses": {"300 K": [0.62, 0.65, 0.78, 1.3], "600 K": [0.86, 0.87, 0.95, 1.4], "900 K": [1.1, 1.1, 1.2, 1.6]}, "seebeck_mass_in_electron_masses": {"300 K": [0.72, 0.77, 1.1, 1.6], "600 K": [1.1, 1.1, 1.3, 1.6], "900 K": [1.4, 1.4, 1.4, 1.7]}, "highest_power_factor_over_relaxation_time_1e10_W_per_m_K2_s": {"300 K": 6.9, "600 K": 19, "900 K": 31}, "doping_at_that_power_factor_per_cm3": {"300 K": 4e+20, "600 K": 4e+20, "900 K": 7e+20}, "seebeck_coefficient_at_that_power_factor_microvolt_per_K": {"300 K": 76, "600 K": 134, "900 K": 154}, "with_a_coefficient_of_at_least_100_microvolt_per_K": {"highest_power_factor_over_relaxation_time_1e10_W_per_m_K2_s": {"300 K": 6.5}, "doping_at_that_power_factor_per_cm3": {"300 K": 2e+20}, "seebeck_coefficient_at_that_power_factor_microvolt_per_K": {"300 K": 101}}, "gap_of_these_bands_eV": 1.29}, "ground_state": {"method": "r²SCAN", "program": "dft", "energy_above_hull_meV_per_atom": 58, "magnetic_order": "none"}, "notes_on_the_results": {"notes": ["The bands are r²SCAN's, corrected by a fit to HSE06's own levels at 38 k-points. Near the edges the fit misses a point that is left out of it by about 8 meV, on average.", "The bands have a gap of 1.29 eV, against a gap of 0.82 eV in r²SCAN with spin–orbit coupling.", "Within 0.3 eV of their top, the valence bands have maxima at Γ (one valley), at Γ (one valley, 0.09 eV lower) and at a point near k = (0.5, 0.13, 0) (2 valleys, 0.19 eV lower). Here k is in the reciprocal axes of the conventional cell. Valleys with a barrier of under 15 meV between them count as one. Where two bands cross, the interpolation can make the crossing look like a valley.", "The sums count the calculated bands' states within 1.2 eV of the band edges, with BoltzTraP2's limit on the Fermi function's argument (fd._FD_XMAX) set to 60. For the second set, our script finds the mean squared velocity at each energy in bins of 0.005 meV, on up to eight randomly shifted k-meshes.", "BoltzTraP2 interpolated the bands from 533 k-points that symmetry leaves distinct, and misses further points near the edges by about 1 meV. The crystal's lattice planes lie up to 8.4 Å apart, so each k-point near a band edge was put on a line of 12 across the zone, at right angles to those planes. As a check, the sums were repeated with lines of half as many, and with a Fourier series that is smoother from one line to the next, each time with other random shifts. That changes the given tables of Seebeck coefficients and conductivities by 2% or less, with a coefficient's size taken as at least 86 μV/K and at most 500.", "The undoped values hang on the gap, and the coefficient above all on the assumption that electrons and holes have the same relaxation time. At 600 and 900 K they hold only for a perfect crystal, since a real one's defects can outnumber so few carriers. At 300 K so few carriers cross the gap that they aren't given.", "The highest power factor is sought among the dopings of 10¹⁷ to 10²¹ per cm³ that give the coefficient the carriers' own sign, and leave the Fermi level within 0.5 eV of the gap. At 300 K its coefficient is under 100 μV/K in size, so the carriers' own conduction of heat would leave a poor thermoelectric.", "The remaining notes are on the crystal's structure and ground state.", "At its size, the gap in r²SCAN is typically 20 to 40% too narrow, by our tests, and can be under half the real one."]}, "run_times": {"this_property": ["r²SCAN+SOC single point with band energies, 7 runs (20 atoms, 84 k-points): from 14 s (bands at 8 k-points) to 42 s (bands at 80 k-points) on 16 vCPUs, summing to 3.2 min.", "Gaussian-process model of a hybrid's correction to the bands, 3 runs: 1 to 2 s each on 4 vCPUs, summing to 5 s.", "HSE06+SOC single point with band energies, 3 runs (20 atoms, 18 k-points, light settings): from 48 s (bands at 9 k-points) to 87 s (bands at 12 k-points) on 16 vCPUs (AMD EPYC), summing to 3.4 min.", "r²SCAN+SOC single point with band energies, 4 runs (20 atoms, 84 k-points): from 83 s to 1.9 min (both of those: bands at 87 k-points) on 16 vCPUs (Intel Xeon), summing to 6.3 min.", "BoltzTraP2, band interpolation and Boltzmann transport, 3 runs (20 atoms, 11 bands): from 18 s to 18 s (both of those: 533 irreducible k-points) on 4 vCPUs (AMD EPYC), summing to 54 s.", "BoltzTraP2, band interpolation and search for valleys (20 atoms, 11 bands, 192 irreducible k-points): 3 s on 4 vCPUs (AMD EPYC).", "Together these used 3.5 vCPU-hours."]}}